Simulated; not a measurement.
{"formula": "HAsTeO5", "space_group": "P2_1/c", "property": "effective masses", "method": {"name": "r²SCAN+rVV10 without spin–orbit coupling or phonons, as the bare bands' conductivity masses, averaged over each edge's carriers at 300 K", "program": "The DFT code and BoltzTraP2 26.3.1", "known_error": "In our tests against HSE06 with spin–orbit coupling, r²SCAN's mean masses were 8% off for the electrons of 12 semiconductors and 13% off for the holes of nine, which were mostly too light."}, "notes": ["The layers lie in the ab plane.", "A carrier's mass is the harmonic mean over directions.", "The distance to the next band is the least at one k-point, among the states within 0.1 eV of the edge.", "Spin–orbit coupling on its heavy atoms can change the masses markedly.", "Coordinates of k are in the reciprocal axes of the conventional cell.", "The remaining notes are on the crystal's structure and ground state.", "The gap in r²SCAN+rVV10 is typically 20 to 30% too narrow, by our tests."], "caution": "The crystal's structure or ground state is in some doubt; see the notes after the results.", "structure": {"cell": {"a": 6.237, "b": 4.695, "c": 13.865, "beta": 93.67}, "sites": [["H", "4e", 0.2519, 0.1035, 0.4442], ["As", "4e", 0.1462, 0.6644, 0.3863], ["Te", "4e", 0.3574, 0.6498, 0.6763], ["O", "4e", 0.1065, 0.0723, 0.0937], ["O", "4e", 0.1364, 0.6719, 0.7751], ["O", "4e", 0.2349, 0.5937, 0.9716], ["O", "4e", 0.3155, 0.1123, 0.8964], ["O", "4e", 0.4327, 0.229, 0.2116]], "relaxed_in": "r²SCAN+rVV10", "starting_structure": "a calculated one from the Materials Project"}, "values": {"electron_mass_mₑ": 0.92, "electron_masses_by_direction_mₑ": {"along a": 0.68, "along b": 1.0, "normal to the ab plane": 1.2}, "electron_mass_within_layers_mₑ": 0.82, "electron_density_of_states_mass_mₑ": 1.1, "effective_density_of_conduction_states_at_300_K_per_cm3": 3e+19, "conduction_bottom_at": "zone-boundary point k = (0.5, 0, 0)", "distance_to_the_next_conduction_band_eV": 0.07, "hole_mass_mₑ": 2.6, "hole_masses_by_direction_mₑ": {"at 9° from the normal to the bc plane": 1.3, "along b": 3.1, "at 9° from c": 12}, "hole_mass_within_layers_mₑ": 1.9, "hole_density_of_states_mass_mₑ": 3.6, "effective_density_of_valence_states_at_300_K_per_cm3": 1.7e+20, "valence_top_at": "Γ", "distance_to_the_next_valence_band_eV": 0.0}, "ground_state": {"method": "r²SCAN+rVV10", "program": "dft", "energy_above_hull_meV_per_atom": 0, "magnetic_order": "none"}, "notes_on_the_results": {"notes": ["The remaining notes are on the crystal's structure and ground state.", "Learned potentials relaxed some other structures of this formula and put them higher, and DFT didn't calculate them, so one may still be lower."]}, "run_times": {"this_property": ["r²SCAN+rVV10 single point with band energies, 7 runs (32 atoms, 24 k-points): from 7 s (bands at 1 k-point) to 39 s (bands at 320 k-points) on 16 vCPUs (AMD EPYC), summing to 3.0 min.", "BoltzTraP2, band interpolation and Boltzmann transport (32 atoms, 8 bands, 593 irreducible k-points): 22 s on 4 vCPUs (AMD EPYC).", "Together these used 49 vCPU-minutes."]}}